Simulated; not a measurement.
{"material": "amorphous Ta₅₅Hf₂₇Zr₁₀Nb₈ oxide", "nominal_atomic_percent": {"Hf": 8.14, "Nb": 2.41, "O": 69.83, "Ta": 16.59, "Zr": 3.02}, "how_its_cells_were_made": "The learned potential PET-MAD-S 1.6 cooled 6 melts of about 98 atoms (starting temperature 4000 to 4500 K) at 89 to 99 K/ps, with its pressure corrected to DFT's, to 45% of their starting temperature, and then to 300 K in a few ps. VASP, in r²SCAN+rVV10 without spin, then relaxed each glass's atoms and volume at 0 K. Springs kept the hot anions from pairing. So fast a quench leaves more disorder than a real glass has, and the composition may really crystallise or unmix.", "cell": "Number 5 of 6. One cell's values scatter about the glass's.", "atoms_in_the_cell": {"Hf": 8, "Nb": 2, "O": 67, "Ta": 16, "Zr": 3}, "structure": {"method": "A learned potential's quench, last relaxed in r²SCAN+rVV10 by our DFT code.", "cubic_cell_side_angstrom": 10.913, "positions_angstrom": {"Hf": [[4.81, 0.02, 2.94], [9.33, 1.12, 1.29], [7.21, 8.9, 2.08], [8.24, 9.93, 8.98], [0.4, 9.88, 10.6], [2.94, 3.98, 7.37], [2.76, 4.22, 0.47], [10.02, 7.13, 8.52]], "Nb": [[10.6, 9.03, 5.85], [9.89, 4.65, 0.9]], "O": [[6.26, 3.95, 2.31], [7.99, 2.21, 4.74], [4.61, 3.47, 0.37], [10.19, 2.83, 6.14], [8.21, 7.96, 9.45], [9.47, 10.76, 10.38], [4.85, 1.96, 3.63], [8.24, 5.77, 8.01], [6.12, 7.99, 3.61], [6.44, 2.12, 9.7], [2.32, 10.6, 10.52], [1.75, 9.01, 5.81], [2.09, 2.72, 2.0], [6.83, 7.22, 0.81], [9.8, 2.75, 8.65], [3.47, 4.51, 2.77], [3.09, 4.83, 9.3], [4.15, 10.0, 4.68], [5.21, 4.36, 7.31], [9.42, 6.01, 10.51], [8.63, 4.8, 5.65], [3.34, 6.18, 0.55], [7.5, 3.48, 7.51], [4.48, 8.49, 10.19], [8.76, 7.74, 2.51], [2.95, 0.29, 7.01], [3.4, 3.73, 5.22], [1.55, 2.5, 7.7], [2.59, 7.36, 8.62], [7.5, 4.49, 10.86], [10.49, 7.77, 4.49], [3.99, 2.43, 8.27], [0.27, 0.1, 6.2], [1.68, 1.84, 4.62], [9.36, 8.87, 7.47], [4.16, 8.53, 7.07], [10.78, 5.25, 8.1], [6.0, 1.21, 6.72], [0.19, 8.25, 9.64], [0.5, 10.04, 3.91], [2.34, 2.28, 10.42], [2.72, 0.15, 2.8], [8.79, 0.51, 7.51], [4.4, 0.73, 0.91], [9.76, 2.93, 0.37], [0.39, 8.73, 1.38], [8.97, 10.23, 2.19], [5.7, 6.15, 9.36], [0.66, 0.37, 8.82], [9.94, 2.01, 3.03], [7.09, 9.92, 0.15], [9.03, 9.9, 4.97], [6.29, 10.06, 8.78], [3.64, 7.17, 5.09], [6.34, 9.66, 6.03], [4.25, 0.2, 9.19], [0.42, 7.51, 6.98], [6.31, 6.99, 6.33], [9.12, 4.54, 2.65], [0.48, 0.59, 1.14], [5.15, 9.42, 1.63], [6.1, 4.73, 4.87], [0.39, 4.24, 4.21], [0.79, 4.84, 0.95], [7.39, 1.67, 1.31], [6.73, 10.64, 3.47], [2.19, 5.6, 6.61]], "Ta": [[9.41, 3.36, 4.19], [2.52, 1.07, 8.81], [5.01, 3.81, 3.65], [5.23, 8.17, 5.19], [2.33, 1.0, 1.12], [7.4, 6.4, 10.24], [6.84, 5.24, 6.52], [9.46, 4.16, 7.47], [5.23, 10.11, 10.67], [3.89, 6.67, 9.79], [6.42, 3.09, 0.56], [2.44, 7.44, 6.7], [10.5, 1.35, 7.47], [5.89, 2.58, 7.99], [2.01, 3.46, 3.88], [10.22, 8.9, 2.86]], "Zr": [[2.1, 10.79, 4.87], [4.84, 10.37, 7.29], [7.57, 0.24, 5.25]]}}, "density": {"method": "The volume that VASP's r²SCAN+rVV10 gave after the learned potential's quench.", "known_error": "It was 4% from the measured density (root mean square) in 45 oxide glasses and dense films.", "g_per_cm3": 7.48}, "thermal_conductivity": {"method": "Calculated by the harmonic theory of Allen and Feldman, in r²SCAN+rVV10 without spin, by our plane-wave PAW DFT code. That relaxed the cell's atoms again at its volume, to 0.003 eV/Å, and found its force constants by perturbation theory, at 500 eV and Γ. They were interpolated to 4×4×4 wavevectors, with the long-ranged forces of the Born charges. A mode's diffusivity sums its couplings to the others by the heat flux, and we gave that sum's delta function a Gaussian's standard deviation of 1.2 meV, which is four spacings of the lower half of the modes. The modes have Bose–Einstein statistics, and the structure is frozen at every temperature. Anharmonicity, the long free paths of sound waves, any electrons' heat and a film's interfaces are left out.", "known_error": "It usually reads low, and it failed its check on films. For about 55 bulk oxide glasses at room temperature, it gave a median 0.8 of the measured value, and 0.65 to 1.1 for eight in ten. About a quarter of those were measured as diffusivities, which we multiplied by our own heat capacities. For 19 oxide and nitride films the median was 0.8 too, but that range was 0.5 to 1.6, and it predicted the changes between one laboratory's films no better than assuming none. In–Zn and In–Ga–Zn oxides read 0.45 to 0.75, and no oxide of Hf or Zr could be checked. Other temperatures are nearly unchecked, and the cold values can be much lower still, as Si₃N₄'s was at 100 K.", "at_300_k_w_per_m_k": 0.691, "along_x_y_and_z_at_300_k_w_per_m_k": [0.71, 0.649, 0.713], "by_temperature_w_per_m_k": {"100 K": 0.343, "150 K": 0.468, "200 K": 0.564, "250 K": 0.636, "300 K": 0.691, "400 K": 0.762, "500 K": 0.804, "600 K": 0.83}}, "dielectric_response": {"method": "Perturbation theory in r²SCAN+rVV10 by our DFT code, on a shifted 2×2×2 mesh, with the ions' part from the harmonic modes at Γ. One soft mode can dominate that part in a cell.", "known_error": "These weren't themselves checked against measurements. In 356 oxide cells both constants were a median 2% above those of a method in VASP, whose static constant erred by about 25% against measured oxides. That one was 1.6 to 1.8 times too high for five of nine films with much La or Zr, and only 0.4 to 0.6 of the four highest measured constants, those of Nb₂O₅, SrTa₂O₆, LaLuO₃ and a bismuth borate.", "electronic_dielectric_constant": 4.25, "static_dielectric_constant": 17.9, "mean_born_charges_e": {"Hf": 5.4, "Nb": 5.4, "O": -2.44, "Ta": 5.85, "Zr": 5.32}}, "run_times": ["r²SCAN+rVV10 relaxation, perturbation theory with a field and Allen–Feldman sums in our DFT code (96 atoms): 590 s on 16 vCPUs (AMD EPYC)."]}